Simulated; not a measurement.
{"formula": "Rb2KCeCl8", "space_group": "P-1", "property": "magnetic ground state among collinear orders", "method": {"name": "r²SCAN+rVV10", "program": "dft", "known_error": "On insulators without a U in our tests, it told rightly whether a magnet has a net moment or is an antiferromagnet in 124 of 135, missed measured ordered moments by 0.4 μB on average, and gave an order to 9 of 22 that really have none. Its competing phases and elements may have used any of our builds. Put on one zero, their energies agreed within 0.13 meV per atom in nine of ten, but about one magnetic run in fifty ended in another state."}, "notes": ["The moments are spins alone, and a site's is that within a sphere whose radius is about 0.4 of its atom's shortest bond.", "A label such as Cl1 counts that element's sites, in the structure's order.", "Where the moments lie on non-metals, the gap in r²SCAN+rVV10 can be far narrower than a hybrid functional's."], "caution": "Some of these results are doubtful; see the notes after them.", "values": {"magnetic_order": "ferromagnetic", "kind_of_order_is_decided_in_this_method": false, "net_moment_μB_per_formula_unit": 1.0, "magnetisation_T": 0.032, "site_moments_μB": {"Cl1": 0.41}}, "structure": {"cell": {"a": 5.851, "b": 7.273, "c": 9.104, "alpha": 88.99, "beta": 71.14, "gamma": 90.42}, "sites": [["Rb", "2i", 0.3633, 0.5031, 0.2948], ["K", "1a", 0, 0, 0], ["Ce", "1b", 0, 0, 0.5], ["Cl", "2i", 0.1871, 0.5942, 1.0024], ["Cl", "2i", 0.1764, 0.7344, 0.6252], ["Cl", "2i", 0.1972, 0.2479, 0.6268], ["Cl", "2i", 0.362, 0.0048, 0.2338]], "relaxed_in": "r²SCAN+rVV10", "starting_structure": "a calculated one from the Alexandria database"}, "ground_state": {"method": "r²SCAN+rVV10", "program": "dft", "energy_above_hull_meV_per_atom": 72}, "notes_on_the_results": {"notes": ["The lowest orders that were compared lie within 1 meV per magnetic atom of each other, so in this method the crystal would order only below about 10 K, if at all, unless other pairs of spins couple more strongly.", "The crystal's relaxation moved far from the starting structure.", "The magnetic order is undecided, since the lowest states are too close to rank with confidence. One of them has opposed spins and no net moment, and the values are for another.", "This is the lowest state found from 22 collinear starts. With the full k-points, and relaxed only where that promised a gain, the best other state, in which the share of Cl1–Cl1 pairs that are opposed is none at 3.91 Å, all at 6.32 Å and none at 8.69 Å, lies within 0.1 meV per magnetic atom of it. The atoms that count as magnetic here are 1/4 of the Cl."]}}